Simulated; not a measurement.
{"material": "amorphous SiO₂/largely crystalline HfO₂ with an oxide layer of 75% Sr and 25% Pr", "family": "dipole layers between amorphous silica and largely crystalline hafnia", "design": {"dopant": "Sr", "codopant": "Pr", "share": 25}, "added_cations_1e14_per_cm2": {"Pr": 1.81, "Sr": 5.44}, "method": "Learned potentials made this structure. NEP89 quenched the two films, and PET-MAD relaxed them, and then, with every mass set to 25 u, melted the middle of the stack at 5000 K, held it at 3200 K for 4.5 ps, cooled it to 1400 K in 9 ps and then to 100 K, and relaxed it. r²SCAN in our DFT code at 500 eV (PAW, Γ point, dipole correction) then relaxed it for up to 12 steps, towards 0.12 eV/Å. Atoms tagged 0 stayed where the potentials put them, and those tagged 2 moved as one body. The undoped stacks' and crystalline oxides' values were calculated beforehand in our DFT code, with the same PAW files. A threshold shift is the vacuum step of a blank, which is the same stack with a layer of HfO₂, less this stack's. The learned potential is poor for open 4f shells, so it melted La in place of Pr, and only the DFT relaxation tells the two apart. There Pr is trivalent, with its 4f electrons held in the core, so their levels are left out of the gap.", "check_against_measurements": "This method missed its check: for six elements, differences between mean shifts were 0.32 V off, where 0.25 was allowed and predicting no change gives 0.44. That supports a large change's direction, and not its size. The other quantities are unchecked. No measured shift was compared for Pr. Measured with Sr alone, in other stacks: the most negative of five caps of unknown dose (Kirsch et al., Applied Physics Letters, 2008), whose shifts were 0.25 to 0.6 V in size (Sivasubramani et al., VLSI Symposium 2007).", "limits": "There is no silicon channel, gate metal or fixed charge, and the layer was put at the interface by hand. The potentials have no explicit long-range electrostatics. PET-MAD's energies favour large dipoles more than r²SCAN's do, so it probably exaggerates differences between layers. The slab's free faces can set its gap. The melt's height is fixed by an assumed volume for each oxide, which the added thickness mostly repeats.", "note": "This is one small glass. Its step scatters from glass to glass by 0.6 to 1.2 V, depending on the layer, so only the mean of many is a prediction. A state's shares are as our DFT code divides it among the atoms, and another division would give other shares.", "caution": "Some of these results are doubtful; see the notes after them.", "zero_of_the_shifts": "The blank only adds HfO₂ to HfO₂, which should shift nothing, yet its vacuum step lies 0.26 ± 0.05 V from that of the stack with no layer, for an unknown cause. So the zero of these shifts is unsure by about that much, and those from the blank were mostly more negative than the measured ones.", "threshold_shift_of_all_cells_V": {"mean": -0.888, "standard_error": 0.077, "cells": 127, "mean_from_the_stack_with_no_layer": -0.621}, "r2SCAN": {"vacuum_step_hafnia_less_silica_eV": -0.647, "slab_gap_eV": 4.231, "highest_filled_state_shares": {"O": 0.93, "Si": 0.0, "Hf": 0.05, "Sr": 0.02, "Pr": 0.0}, "lowest_empty_state_shares": {"O": 0.63, "Si": 0.09, "Hf": 0.1, "Sr": 0.15, "Pr": 0.03}, "threshold_shift_V": -1.281, "largest_force_left_eV_per_angstrom": 0.346, "dopants": {"Pr": {"effective_coordination_number": 5.27, "oxygen_bond_angstrom": 2.396, "share_of_its_oxygens_on_Si": 0.93, "share_of_its_oxygens_on_Hf": 0.0}, "Sr": {"effective_coordination_number": 5.13, "oxygen_bond_angstrom": 2.484, "share_of_its_oxygens_on_Si": 0.7, "share_of_its_oxygens_on_Hf": 0.35}}, "Si_O_Si_bridges": 41, "oxygens_on_one_Si": 14, "O_O_bonds": 0}, "structure_from_the_learned_potentials": {"cell_angstrom": [10.5, 10.5, 29.0], "elements": "O O O O Si O O Si Si Si O O Si O O O O Si Si O O O O O Si Si O Si O O O O O Si Si Si O Si Si Si Si O O O O O O Si O O O O O O O O O O Si Si Si O O Si O O Si O O O Si O O O O O Hf O O Hf O O O O Hf O O O O O O O Hf O Hf O Hf O O Hf O O Hf Hf Hf Hf O Hf Hf O O Hf O O Hf O O O O O O Hf Hf O Hf O O O O O Hf Hf Hf O O Hf O Hf O O Hf O O O Sr O Sr Sr Pr O O O Sr Pr O O O O Sr Sr O", "tags": "10110100000110001001000101100101011111111000110110010101111011101001000121111222212212211111221112221112111221121212212121112112121222221221122211111111111111111", "positions_angstrom": [[2.72, 7.229, 9.604], [8.428, 9.501, 7.288], [1.272, 2.348, 9.378], [10.465, 5.221, 13.986], [6.46, 1.243, 5.811], [5.615, 4.97, 13.865], [7.334, 5.438, 5.528], [0.918, 10.482, 6.325], [5.293, 10.36, 8.056], [8.407, 6.592, 5.986], [3.147, 2.494, 5.894], [6.113, 8.134, 14.296], [7.198, 8.011, 13.143], [2.041, 4.934, 5.864], [6.105, 4.55, 7.778], [6.341, 0.931, 7.404], [5.315, 10.286, 9.698], [0.314, 2.493, 8.138], [7.405, 8.448, 7.983], [9.669, 10.394, 9.645], [0.814, 1.424, 7.048], [8.409, 8.034, 5.156], [5.873, 8.886, 7.594], [4.758, 5.411, 9.752], [0.693, 5.272, 6.732], [6.083, 8.991, 10.45], [5.734, 1.705, 12.215], [3.574, 0.929, 5.939], [9.287, 2.164, 8.531], [5.238, 2.849, 9.781], [3.861, 0.274, 7.415], [1.463, 8.299, 12.707], [2.281, 0.068, 5.427], [0.457, 9.45, 9.183], [1.64, 9.739, 12.067], [9.584, 4.002, 14.515], [6.626, 9.167, 11.967], [1.176, 6.643, 9.501], [9.106, 1.408, 9.92], [6.941, 4.925, 12.968], [0.411, 1.905, 12.47], [7.872, 6.982, 7.479], [10.147, 10.115, 5.377], [5.003, 0.852, 5.141], [7.356, 6.47, 12.576], [0.136, 7.924, 9.559], [0.218, 3.897, 7.397], [6.342, 2.569, 11.025], [3.407, 3.615, 14.059], [9.927, 5.966, 5.961], [1.153, 6.205, 7.96], [4.978, 7.87, 10.586], [7.592, 0.254, 5.151], [1.829, 2.505, 12.153], [3.555, 4.084, 7.905], [7.525, 1.586, 10.372], [3.1, 10.333, 12.446], [6.849, 4.027, 11.581], [4.193, 4.838, 14.751], [6.264, 4.364, 6.146], [3.956, 6.624, 10.422], [9.736, 1.996, 11.32], [0.92, 5.568, 10.626], [4.898, 4.13, 8.818], [3.244, 6.128, 14.642], [6.743, 2.852, 5.696], [3.355, 4.049, 6.279], [3.619, 6.175, 11.9], [0.94, 9.397, 7.529], [4.732, 4.597, 5.591], [8.635, 9.6, 5.678], [7.388, 8.576, 9.593], [4.584, 9.544, 22.043], [9.314, 8.007, 16.383], [5.971, 0.816, 19.555], [8.417, 9.708, 18.244], [9.803, 4.297, 18.203], [7.353, 0.798, 23.803], [2.055, 9.542, 21.837], [0.813, 2.544, 23.426], [7.353, 7.8, 23.815], [8.464, 5.968, 18.193], [7.353, 4.293, 23.809], [4.91, 4.298, 23.852], [4.424, 0.65, 18.206], [4.909, 7.792, 23.854], [4.588, 2.546, 22.038], [8.475, 7.809, 20.075], [8.479, 0.782, 20.243], [8.279, 4.288, 20.146], [3.24, 4.31, 20.11], [3.245, 9.456, 18.21], [6.058, 2.545, 23.432], [9.831, 9.544, 22.046], [4.264, 4.389, 18.213], [4.714, 4.398, 16.231], [7.23, 2.466, 19.754], [4.911, 0.797, 23.854], [7.304, 6.053, 21.854], [6.056, 9.544, 23.435], [0.473, 2.439, 18.126], [3.208, 7.806, 20.241], [9.829, 0.78, 18.633], [0.808, 6.045, 23.428], [1.89, 2.516, 19.673], [1.826, 9.546, 19.698], [0.695, 0.796, 20.087], [3.47, 7.795, 22.323], [6.052, 6.046, 23.435], [3.15, 6.177, 18.178], [8.44, 2.394, 18.165], [8.717, 7.796, 22.336], [3.306, 2.502, 18.173], [7.303, 9.546, 21.85], [7.236, 6.152, 19.732], [4.587, 6.047, 22.035], [10.165, 4.298, 23.856], [9.437, 3.926, 16.113], [2.106, 7.798, 23.801], [5.952, 7.844, 20.146], [9.833, 6.048, 22.042], [1.747, 6.038, 19.654], [7.06, 9.542, 19.704], [3.205, 0.779, 20.135], [3.473, 4.296, 22.32], [5.632, 5.979, 18.524], [7.562, 0.977, 14.91], [2.06, 2.547, 21.837], [5.927, 3.377, 18.616], [2.106, 4.292, 23.794], [4.501, 7.733, 18.725], [3.475, 0.795, 22.32], [8.721, 4.297, 22.335], [10.166, 0.796, 23.855], [9.836, 2.548, 22.042], [0.811, 9.542, 23.427], [0.727, 7.78, 19.83], [8.723, 0.796, 22.332], [2.106, 0.793, 23.791], [5.014, 1.064, 16.397], [9.748, 7.786, 18.244], [2.057, 6.051, 21.841], [10.164, 7.793, 23.859], [7.308, 2.551, 21.848], [4.126, 1.428, 14.092], [0.657, 4.28, 19.812], [3.122, 1.404, 10.339], [3.903, 7.997, 13.374], [1.864, 4.894, 12.624], [1.565, 9.909, 10.367], [0.449, 9.645, 18.136], [8.578, 8.734, 13.513], [6.883, 2.906, 16.239], [8.094, 0.583, 12.995], [0.465, 0.272, 12.718], [5.748, 9.237, 18.049], [10.16, 2.586, 13.774], [8.04, 4.144, 13.906], [10.496, 7.547, 14.507], [7.264, 9.354, 16.116], [0.441, 6.007, 17.979]]}, "structure_after_r2SCAN": {"cell_angstrom": [10.5, 10.5, 29.0], "elements": "O O O O Si O O Si Si Si O O Si O O O O Si Si O O O O O Si Si O Si O O O O O Si Si Si O Si Si Si Si O O O O O O Si O O O O O O O O O O Si Si Si O O Si O O Si O O O Si O O O O O Hf O O Hf O O O O Hf O O O O O O O Hf O Hf O Hf O O Hf O O Hf Hf Hf Hf O Hf Hf O O Hf O O Hf O O O O O O Hf Hf O Hf O O O O O Hf Hf Hf O O Hf O Hf O O Hf O O O Sr O Sr Sr Pr O O O Sr Pr O O O O Sr Sr O", "tags": "10110100000110001001000101100101011111111000110110010101111011101001000121111222212212211111221112221112111221121212212121112112121222221221122211111111111111111", "positions_angstrom": [[2.668, 7.174, 9.672], [8.428, 9.501, 7.288], [1.292, 2.329, 9.365], [10.658, 4.755, 13.935], [6.46, 1.243, 5.811], [5.755, 4.76, 13.992], [7.334, 5.438, 5.528], [0.918, 10.482, 6.325], [5.293, 10.36, 8.056], [8.407, 6.592, 5.986], [3.147, 2.494, 5.894], [5.729, 7.919, 14.222], [6.81, 7.869, 13.07], [2.041, 4.934, 5.864], [6.105, 4.55, 7.778], [6.341, 0.931, 7.404], [5.218, 10.212, 9.682], [0.314, 2.493, 8.138], [7.405, 8.448, 7.983], [9.672, 10.338, 9.576], [0.814, 1.424, 7.048], [8.409, 8.034, 5.156], [5.873, 8.886, 7.594], [4.519, 5.149, 9.986], [0.693, 5.272, 6.732], [5.987, 8.874, 10.326], [5.672, 1.468, 11.987], [3.574, 0.929, 5.939], [9.287, 2.164, 8.531], [5.237, 2.738, 9.631], [3.861, 0.274, 7.415], [1.201, 8.105, 12.679], [2.281, 0.068, 5.427], [0.453, 9.382, 9.163], [1.509, 9.538, 12.058], [9.589, 3.683, 14.421], [6.294, 8.992, 11.899], [1.14, 6.587, 9.523], [9.065, 1.32, 9.849], [6.925, 4.772, 12.898], [0.247, 1.69, 12.441], [7.872, 6.982, 7.479], [10.147, 10.115, 5.377], [5.003, 0.852, 5.141], [7.213, 6.359, 12.523], [0.086, 7.864, 9.541], [0.218, 3.897, 7.397], [6.285, 2.427, 10.886], [3.693, 3.321, 13.47], [9.927, 5.966, 5.961], [1.153, 6.205, 7.96], [5.123, 7.592, 10.078], [7.592, 0.254, 5.151], [1.62, 2.38, 12.169], [3.555, 4.084, 7.905], [7.471, 1.452, 10.238], [2.936, 10.106, 12.558], [6.755, 3.862, 11.534], [4.225, 4.402, 14.538], [6.264, 4.364, 6.146], [3.932, 6.594, 10.474], [9.603, 1.889, 11.28], [0.854, 5.481, 10.614], [4.898, 4.13, 8.818], [3.188, 5.617, 14.586], [6.743, 2.852, 5.696], [3.355, 4.049, 6.279], [3.652, 6.432, 12.02], [0.94, 9.397, 7.529], [4.732, 4.597, 5.591], [8.635, 9.6, 5.678], [7.411, 8.648, 9.59], [4.398, 8.974, 21.808], [9.18, 7.486, 16.07], [5.799, 0.241, 19.372], [8.238, 9.152, 18.003], [9.621, 3.769, 18.075], [7.167, 0.228, 23.568], [1.869, 8.972, 21.602], [0.627, 1.974, 23.19], [7.167, 7.23, 23.58], [8.245, 5.429, 17.935], [7.166, 3.723, 23.574], [4.724, 3.728, 23.617], [4.244, 0.064, 18.053], [4.723, 7.222, 23.619], [4.402, 1.976, 21.803], [8.278, 7.242, 19.826], [8.305, 0.209, 20.008], [8.13, 3.723, 19.887], [3.062, 3.746, 19.873], [3.049, 8.876, 17.957], [5.872, 1.975, 23.197], [9.645, 8.974, 21.811], [4.05, 3.81, 17.991], [4.501, 3.701, 15.987], [7.043, 1.882, 19.524], [4.725, 0.227, 23.619], [7.118, 5.483, 21.619], [5.87, 8.974, 23.2], [0.269, 1.91, 17.938], [3.013, 7.232, 19.997], [9.653, 0.226, 18.41], [0.622, 5.475, 23.193], [1.699, 1.958, 19.457], [1.631, 8.976, 19.458], [0.515, 0.232, 19.86], [3.284, 7.224, 22.088], [5.866, 5.475, 23.2], [2.957, 5.605, 17.934], [8.226, 1.803, 17.912], [8.531, 7.226, 22.101], [3.112, 1.92, 17.959], [7.116, 8.976, 21.615], [7.044, 5.59, 19.492], [4.401, 5.477, 21.8], [9.979, 3.728, 23.621], [9.292, 3.53, 15.984], [1.92, 7.228, 23.566], [5.759, 7.258, 19.924], [9.647, 5.478, 21.807], [1.562, 5.504, 19.431], [6.89, 8.954, 19.48], [3.021, 0.2, 19.911], [3.287, 3.726, 22.085], [5.435, 5.4, 18.28], [7.031, 0.862, 14.577], [1.874, 1.977, 21.602], [5.728, 2.848, 18.456], [1.92, 3.722, 23.559], [4.327, 7.152, 18.498], [3.289, 0.225, 22.085], [8.535, 3.727, 22.1], [9.98, 0.226, 23.62], [9.649, 1.978, 21.807], [0.625, 8.972, 23.192], [0.523, 7.243, 19.576], [8.537, 0.226, 22.097], [1.92, 0.223, 23.556], [4.902, 0.429, 16.281], [9.554, 7.241, 17.935], [1.871, 5.481, 21.606], [9.978, 7.223, 23.624], [7.122, 1.98, 21.613], [4.344, 1.091, 14.028], [0.49, 3.732, 19.642], [3.075, 1.316, 10.468], [3.388, 7.839, 13.927], [1.982, 4.722, 12.508], [1.549, 9.792, 10.364], [0.272, 9.109, 17.884], [8.16, 8.652, 13.495], [6.827, 2.695, 16.091], [7.921, 0.38, 12.738], [0.276, 0.057, 12.587], [5.567, 8.67, 17.851], [9.912, 2.184, 13.765], [8.171, 4.126, 13.705], [9.926, 7.057, 13.954], [7.013, 9.202, 15.914], [0.242, 5.448, 17.8]]}, "notes_on_the_results": {"known_limit": "Where our DFT code holds a lanthanide's 4f shell in the core, it uses pslibrary's PAW files with an added f projector. That projector was set by agreement with VASP, so a repeat in VASP isn't wholly independent. "}, "run_times": ["melt and quench of 2 cells with the learned potential PET-MAD, 64 runs (161 atoms): 2,069 to 5,123 s each on 4 vCPUs (AMD EPYC, Intel Xeon).", "r²SCAN relaxation in our DFT code, 127 runs (161 atoms): 134 to 1,292 s each on 16 vCPUs (AMD EPYC, Intel Xeon).", "HSE06 single point in our DFT code, 4 runs (161 atoms): 418 to 782 s each on 16 vCPUs (AMD EPYC, Intel Xeon)."]}